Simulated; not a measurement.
{"formula": "CuCrTiS4", "space_group": "P2", "property": "orbital make-up of the electronic states", "method": {"name": "r²SCAN, with Löwdin's projections of the states", "program": "our DFT code", "known_error": "In our tests on 61 crystals, our DFT code and VASP agreed within 0.05 eV on a centre and 1 point on a share nine times in ten, but another choice of orbitals often changes a share by 10 to 60% of itself, and typically moves a centre by 0.1 eV, or by 0.3 for an early metal's d and 0.7 for a metal's p."}, "notes": ["Our DFT code projects the states on free atoms' orbitals, made orthogonal by Löwdin's method, and our own script averages over energy, so counts and shares are approximate.", "A shell's centre is the mean energy of the middle 80% of its filled states, over all its element's atoms, and its marks are the means around their 10% and 90% points. Its count includes its share of the bonds, so a formally empty shell has one too.", "The shares of the highest filled and the lowest empty state are means over any states that are degenerate with them. Those within 0.3 eV can differ, since a flatter band nearby can outweigh that state.", "The rest of the states lies in shells that aren't named, such as most elements' outer s, or in no orbital, as between the atoms. Most metals' empty p shells aren't projected on, so their neighbours' counts and shares take in part of that weight.", "The remaining notes are on the crystal's structure and ground state.", "r²SCAN can choose the wrong magnetic order, or give one to a crystal that really has none."], "caution": "The crystal's structure or ground state is in some doubt; see the notes after the results.", "structure": {"cell": {"a": 5.88, "b": 6.97, "c": 5.931, "beta": 95.29}, "sites": [["Cu", "1a", 0, 0, 0], ["Cu", "1a", 0, 0.4775, 0], ["Cr", "1c", 0.5, 1.0545, 0], ["Cr", "1d", 0.5, 0.3154, 0.5], ["Ti", "1c", 0.5, 0.5508, 0], ["Ti", "1d", 0.5, 0.8214, 0.5], ["S", "2e", 0.2598, 0.8091, 0.8153], ["S", "2e", 0.2653, 0.3039, 0.812], ["S", "2e", 0.2643, 0.5599, 0.3147], ["S", "2e", 0.2674, 0.0622, 0.3117]], "relaxed_in": "r²SCAN", "starting_structure": "a calculated one from the Materials Project"}, "values": {"filled_shells": {"Cu 3d": {"electrons_per_atom": 9.7, "centre_eV": -2.21, "lower_mark_eV": -4.0, "upper_mark_eV": -1.0}, "Cr 3d": {"electrons_per_atom": 4.8, "centre_eV": -2.66, "lower_mark_eV": -6.0, "upper_mark_eV": -1.0}, "Ti 3d": {"electrons_per_atom": 2.6, "centre_eV": -3.5, "lower_mark_eV": null, "upper_mark_eV": -1.2}, "S 3p": {"electrons_per_atom": 4.7, "centre_eV": -3.65, "lower_mark_eV": -5.7, "upper_mark_eV": -1.2}}, "shares_within_0.3_eV_of_the_valence_band_top_percent": {"S 3p": 54, "Cu 3d": 30, "Ti 3d": 6, "Cr 3d": 6, "the rest": 4}, "shares_within_0.3_eV_of_the_conduction_band_bottom_percent": {"Ti 3d": 67, "S 3p": 12, "Cr 3d": 12, "Cu 3d": 3, "the rest": 6}, "shares_of_the_highest_filled_state_percent": {"S 3p": 65, "Cu 3d": 30, "Ti 3d": 1, "Cr 3d": 1, "the rest": 3}, "shares_of_the_lowest_empty_state_percent": {"Ti 3d": 55, "Cr 3d": 22, "S 3p": 11, "Cu 3d": 3, "the rest": 10}}, "ground_state": {"method": "r²SCAN", "program": "our DFT code", "energy_above_hull_meV_per_atom": 88, "magnetic_order": "antiferromagnetic"}, "notes_on_the_results": {"notes": ["Part of Ti 3d lies far down, among the s bands, which pull its lower mark down to −8.4 eV, so that isn't given as a value.", "Energies are from the valence-band top, and states are counted down to −12 eV, or −17 for Cr 3d, Ti 3d and S 3p. A shell may have gaps between its marks, so its centre is a mean and needn't be a level. Weight in a distant band can pull a mark far out, and the centre too.", "The remaining notes are on the crystal's structure and ground state.", "The crystal's relaxation moved far from the starting structure.", "The crystal lies 88 meV per atom above another structure of this formula, one from the Materials Project in space group Imma.", "Without a U, the gap in r²SCAN of a compound with moments on an open d shell can be several times too narrow."]}, "run_times": {"this_property": ["Our DFT code, r²SCAN single point with density of states (28 atoms, 80 k-points, 490-point k-mesh for the density of states, spin-polarised): 7.1 min on 16 vCPUs (Intel Xeon)."]}}